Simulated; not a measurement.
{"step": "Ni(tmeda)* → Ni(CH3N(CH3)CH2CHN(CH3)CH3)* + H*", "abbreviations": {"tmeda": "tetramethylethylenediamine, C6H16N2"}, "face": "NiSi₂(111)", "about": "Part of a network of reactions for the thermal atomic layer deposition of NiSi2 on itself. The slab was cut from the crystal at rev-vdW-DF2's lattice (a = 5.437 Å), and is 10.9 Å thick, with its lowest 50% of atoms held and Si outermost. In rev-vdW-DF2 it had the lowest surface energy of 18 endings of 9 low-index faces that aren't polar, each in its smallest cell, at chemical potentials midway between those of the film's equilibria with its two neighbouring solids. In rev-vdW-DF2's tests of this slab with Cl, CO and an adatom, a finer k-mesh than the energies' moved an energy of adsorption by up to 0.02 eV (2.5%), a wider cell (where the site was the same) by 0.009 eV (1.1%), and more held layers by 0.01 eV (1.2%), where the percentages are of those energies' mean size.", "method": "Plane-wave PAW DFT in our DFT code. rev-vdW-DF2 made the structures and vibrations, from starts that learned potentials proposed, and r²SCAN+rVV10, optB88-vdW and RPBE are single points on those structures. optB88-vdW is close kin to rev-vdW-DF2, so their agreement shows little, and RPBE has no dispersion, so it binds large fragments too weakly. A star marks what is adsorbed. Each fragment is alone in its cell on a clean face, where a film that grows is crowded and rough. Energies are electronic, with no zero-point energy unless they say so. The slab is Ni36Si72, with its lowest 54 atoms held, in a cell of 1.15 nm² by 30 Å, with a dipole correction. Its k-mesh is 2×2 shifted for structures and 3×3 shifted for energies, which are extrapolated from a Gaussian smearing of 0.2 eV. Each energy had a search for lower electronic states. rev-vdW-DF2's also tested for a magnet, and the other methods have spin only where it found one. Wavenumbers are with the slab held still, so by the reduced mass the stretch of a bond to one of its atoms is too low, by up to about half where that atom is much the lighter. Reactants and products are each at their lowest found, and apart, from runs that aren't among those timed here. Atoms count as bonded within 1.22 times the sum of their covalent radii plus 0.1 Å, and hollows of different stacking aren't told apart.", "search": "The learned potential PET-MAD began 18 scans and 40 guesses with the bonds half made, and refined the lowest, which it also tried at 24 other places. Another learned potential climbed from 32 copies of the lowest tops. DFT tried 4 of the lowest paths, and a lower one may exist. Moves between sites and conformers are taken to be faster than the step. One calculator jumped between all these structures, which is the likely cause of any warning on its trajectory's energy.", "known_errors": ["Against 15 barriers of small molecules on Ru, Rh, Ir and NiAl, derived from measurements (three are those of functionals that match molecular beams, one of them RPBE), the mean absolute error was 0.41 eV (46% of the mean size) in rev-vdW-DF2, 0.50 (55%) in r²SCAN+rVV10, 0.35 (39%) in optB88-vdW and 0.16 (18%) in RPBE. On average rev-vdW-DF2 put the 7 from the gas 0.56 eV (77%) too low, the 5 splittings on the surface 0.29 eV (31%) too low and the 3 recombinations 0.28 eV (22%) too high. In rev-vdW-DF2, 29 differences between them of over 0.2 eV (0.87 on average) were 58% off, and 86% had the right sign. So rev-vdW-DF2 missed our pass mark (0.2 eV and 25%, with differences under 50% off and 85% right in sign). RPBE met it. Trends between faces are barely tested. No measured case had a halogen, a precursor or a large ligand, or was on Mo or a silicide.", "In all 26 whole reactions that were checked against tabulated enthalpies (of metal halides, carbonyls and RuO₄), all four methods put the way from the gaseous precursor to the film too far uphill, by a mean 1.6 to 1.9 eV a molecule (47% to 57% of the mean size). Their spread doesn't show this error, and how it's shared among the steps is unknown.", "A random 162 steps were searched again on PET-MAD alone, about three times as hard and from another seed. In rev-vdW-DF2 its top was over 0.1 eV lower (about 14% of a typical barrier) in 24, and that much higher in 11. Only 10 of the lower ones were converged saddles that lead to the products, and those were at most 0.5 eV lower.", "As a test of the program alone, VASP made r²SCAN+rVV10 single points on the same structures for 1099 steps of smaller fragments without spin. Its barriers differed from our DFT code's by a mean 0.004 eV (0.6% of their mean size), and by at most 0.03."], "outcome": "The top is a saddle that was converged on DFT's forces, with a negative curvature along its mode. DFT relaxations from its two sides gave the structures before and after it. Those could stop at 0.05 eV/Å, so either may be a shelf and no true minimum.", "top_above_the_reactants_eV": {"rev-vdW-DF2": 1.4, "r²SCAN+rVV10": 1.42, "optB88-vdW": 1.39, "RPBE": 1.09, "range": "0.33 eV, 25% of their mean size (0.03 eV without RPBE)"}, "reaction_energy_eV": {"rev-vdW-DF2": 0.06, "r²SCAN+rVV10": 0.03, "optB88-vdW": 0.05, "RPBE": 0.3, "range": "0.27 eV, 245% of their mean size (0.03 eV without RPBE)", "signs": "too near zero to tell"}, "rates": {"about": "By transition-state theory, at kT/h over the highest in free energy of the top and the two sides, with no tunnelling, diffusion or count of equivalent paths. Where two fragments meet, a constant is per site, and is to be multiplied by both coverages. The adsorbate's atoms vibrate harmonically on a rigid slab, with imaginary modes and those under 50 cm⁻¹ raised to that, which understates the entropy of what is loosely bound.", "°C": [200, 300, 400], "forward": {"rev-vdW-DF2_zero_point_change_to_the_top_eV": -0.22, "rev-vdW-DF2_prefactor_over_the_top_at_300_°C_per_s": "1.1e+14", "log10_rate_constant_per_s": {"rev-vdW-DF2": [1.4, 3.7, 5.3], "r²SCAN+rVV10": [1.2, 3.5, 5.2], "optB88-vdW": [1.5, 3.8, 5.4], "RPBE": [4.6, 6.4, 7.6], "range": [3.4, 2.9, 2.4], "range_without_RPBE": [0.3, 0.3, 0.2]}}, "backward": {"rev-vdW-DF2_zero_point_change_to_the_top_eV": -0.11, "rev-vdW-DF2_prefactor_over_the_top_at_300_°C_per_s": "8.2e+14", "log10_rate_constant_per_s": {"rev-vdW-DF2": [1.7, 4.1, 5.8], "r²SCAN+rVV10": [1.1, 3.6, 5.4], "optB88-vdW": [1.7, 4.1, 5.8], "RPBE": [7.5, 8.9, 9.9], "range": [6.4, 5.3, 4.5], "range_without_RPBE": [0.6, 0.5, 0.4]}}}, "in_rev-vdW-DF2": {"apart": {"Ni(tmeda)*": "Ni to 3 Ni and 4 Si; N to 1 Si", "Ni(CH3N(CH3)CH2CHN(CH3)CH3)*": "Ni to 3 Ni and 4 Si; N to 1 Si (×2)", "H*": "H to 1 Si"}, "along_the_path": {"before": {"eV_against_the_top_on_the_structures_mesh": -1.19, "parting_C11–H13_Å": 1.12, "bonded": "Ni to 3 Ni and 4 Si"}, "top": {"eV_against_the_top_on_the_structures_mesh": 0.0, "parting_C11–H13_Å": 2.09, "bonded": "Ni to 3 Ni and 4 Si; H to 1 Si"}, "after": {"eV_against_the_top_on_the_structures_mesh": -0.16, "parting_C11–H13_Å": 3.16, "bonded": "Ni to 3 Ni and 4 Si; H to 1 Si"}}, "at_the_top": {"bonds_to_the_slab_Å": {"Ni1–Si(s)": [2.27, 2.32, 2.33, 2.35], "Ni1–Ni(s)": [2.62, 2.64, 2.64], "H13–Si(s)": [1.56]}, "own_bonds_Å": {"C2–N6": 1.46, "N6–C7": 1.46, "N6–C11": 1.35, "C11–C14": 1.48, "Ni1–N17": 2.12, "C14–N17": 1.51, "N17–C18": 1.48, "N17–C22": 1.48}, "bader_charge_e": -0.24, "bader_charges_e": {"Ni1": -0.08, "C2": 0.34, "N6": -1.08, "C7": 0.33, "C11": 0.45, "C14": 0.29, "N17": -0.9, "C18": 0.29, "C22": 0.3}, "work_function_eV": {"clean": 4.74, "with_it": 2.67}, "d_band_centre_of_the_bonded_atoms_when_clean_eV": -2.67, "moment_of_the_cell_μB": 0.27, "largest_move_of_a_slab_atom_Å": 0.17, "wavenumbers_cm-1": "156i 27 49 58 76 93 114 142 157 171 177 190 207 219 246 276 287 316 322 349 398 438 444 491 547 631 780 808 838 923 938 1003 1030 1058 1072 1082 1110 1120 1138 1157 1195 1205 1242 1311 1344 1382 1382 1392 1404 1410 1421 1425 1426 1435 1436 1441 1443 1449 1518 1620 2750 2871 2880 2894 2903 2905 2991 2992 2998 3013 3032 3035 3035 3046 3056", "structure_Å": "Ni1 0.00 0.00 0.66; C2 3.55 -1.88 4.91; H3 3.88 -2.84 4.48; H4 4.25 -1.59 5.71; H5 2.56 -2.01 5.34; N6 3.56 -0.84 3.89; C7 4.89 -0.34 3.54; H8 5.41 -0.01 4.45; H9 5.48 -1.13 3.04; H10 4.80 0.51 2.85; C11 2.61 -0.78 2.93; H12 2.80 -0.07 2.12; H13 3.53 -2.05 1.54; C14 1.25 -1.32 3.07; H15 1.07 -1.72 4.08; H16 1.08 -2.17 2.35; N17 0.15 -0.33 2.75; C18 -1.12 -0.94 3.19; H19 -1.27 -1.90 2.67; H20 -1.11 -1.11 4.28; H21 -1.95 -0.28 2.92; C22 0.35 0.94 3.47; H23 -0.49 1.60 3.24; H24 1.28 1.42 3.13; H25 0.40 0.77 4.57; Si(s) -0.04 0.00 -1.61; Ni(s) -1.94 -1.11 -0.74; Ni(s) -0.03 2.21 -0.74; Ni(s) 1.87 -1.10 -0.84; Si(s) 1.91 1.13 -0.01; Si(s) -1.95 1.11 0.06; Si(s) -0.01 -2.25 -0.01; Si(s) 3.79 -2.22 0.01"}}, "run_times": ["a search for a fragment's poses with the learned potential PET-MAD (133 atoms): 1,034 s on 16 vCPUs (AMD EPYC).", "a search for a step's saddles with the learned potential PET-MAD (133 atoms): 2,151 s on 16 vCPUs (AMD EPYC).", "rev-vdW-DF2 search for a saddle and its ends in our DFT code, with the learned potential PET-MAD choosing the steps, 2 runs (133 atoms): 2,109 to 2,867 s each on 16 vCPUs (Intel Xeon).", "rev-vdW-DF2 relaxation of a slab in our DFT code (108 atoms): 33 s on 16 vCPUs (AMD EPYC).", "rev-vdW-DF2 single point on a slab in our DFT code, with a search for lower electronic states, 3 runs (108 to 133 atoms): 26 to 789 s each on 16 vCPUs (AMD EPYC).", "r²SCAN+rVV10 single point on a slab in our DFT code, with a search for lower electronic states (108 atoms): 154 s on 16 vCPUs (AMD EPYC).", "optB88-vdW single point on a slab in our DFT code, with a search for lower electronic states (108 atoms): 47 s on 16 vCPUs (AMD EPYC).", "RPBE single point on a slab in our DFT code, with a search for lower electronic states (108 atoms): 34 s on 16 vCPUs (AMD EPYC).", "searches for saddles and their ends with a learned potential, and not DFT (133 atoms): 10 s on one shared H100.", "r²SCAN+rVV10 single point on a slab in our DFT code, with a search for lower electronic states (133 atoms): 316 s on 32 vCPUs (Intel Xeon).", "optB88-vdW single point on a slab in our DFT code, with a search for lower electronic states (133 atoms): 279 s on 32 vCPUs (Intel Xeon).", "RPBE single point on a slab in our DFT code, with a search for lower electronic states (133 atoms): 249 s on 32 vCPUs (Intel Xeon).", "rev-vdW-DF2 force constants of an adsorbate by finite differences in our DFT code, 5 runs (133 atoms): 574 to 1,450 s each on 16 vCPUs (AMD EPYC, Intel Xeon)."]}